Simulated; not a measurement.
{"formula": "Na2Ga2SiS6", "space_group": "Fdd2", "property": "electric field gradients and quadrupole couplings", "method": {"name": "r²SCAN", "program": "dft", "known_error": "In our tests on 74 crystals, 83 quadrupole couplings of various elements lay typically 10% from the measured ones, and within 25% four times in five, though small ones can be far off."}, "notes": ["The gradients are for atoms at rest. Vzz is the tensor's principal value of largest size. A coupling is the size of eQVzz/h, for the isotope's tabulated quadrupole moment Q (Stone, IAEA, INDC(NDS)-0833, 2021). A site's number counts its element's sites in the structure's order.", "The remaining notes are on the crystal's structure and ground state.", "The gap in r²SCAN is typically 20 to 30% too narrow, by our tests."], "caution": "Some of these results are doubtful; see the notes after them.", "structure": {"cell": {"a": 12.517, "b": 22.257, "c": 7.327}, "sites": [["Na", "16b", 0.0839, 0.209, 0], ["Ga", "16b", 0.1052, 0.1183, 0.5372], ["Si", "8a", 0, 0, 0.2518], ["S", "16b", 0.0514, 0.4278, 0.584], ["S", "16b", 0.0692, 0.3594, 0.0683], ["S", "16b", 0.1161, 0.2739, 0.6671]], "relaxed_in": "r²SCAN", "starting_structure": "a guess, made by putting other elements into another crystal's structure, and relaxing or resizing it with learned potentials"}, "values": {"sites": {"Na": {"Vzz_1e21_V_per_m2": 0.9, "asymmetry": 0.75, "isotope": "23Na", "quadrupole_coupling_size_MHz": 2.26, "highest_NQR_line_MHz": 1.23}, "Ga": {"Vzz_1e21_V_per_m2": -3.54, "asymmetry": 0.76, "Vzz_axis": "at 20° to its shortest bond (to S)", "isotope": "69Ga", "quadrupole_coupling_size_MHz": 14.6, "highest_NQR_line_MHz": 7.98}, "Si": {"Vzz_1e21_V_per_m2": -0.65, "asymmetry": 0.08}, "S1": {"Vzz_1e21_V_per_m2": -12.3, "asymmetry": 0.67, "isotope": "33S", "quadrupole_coupling_size_MHz": 20.7, "highest_NQR_line_MHz": 11.1}, "S2": {"Vzz_1e21_V_per_m2": -11.4, "asymmetry": 0.72, "isotope": "33S", "quadrupole_coupling_size_MHz": 19.1, "highest_NQR_line_MHz": 10.4}, "S3": {"Vzz_1e21_V_per_m2": -10.8, "asymmetry": 0.9, "isotope": "33S", "quadrupole_coupling_size_MHz": 18.1, "highest_NQR_line_MHz": 10.2}}}, "ground_state": {"method": "r²SCAN", "program": "dft", "energy_above_hull_meV_per_atom": 0, "magnetic_order": "none"}, "notes_on_the_results": {"notes": ["By Löwdin's projections, Ga's p orbital along the axis of Vzz holds 0.58 electrons, and the two across it 0.56 each on average. These counts move charge from anions to cations, so they compare only between sites with like neighbours, and to about 0.03 electron. In our tests an imbalance of under 0.2 electron followed the gradient poorly.", "Where the asymmetry is near 1, Vzz's sign and axis say little."]}, "run_times": {"this_property": ["r²SCAN single point with electric field gradients (22 atoms, 75 k-points): 21 s on 4 vCPUs (AMD EPYC).", "r²SCAN single point (22 atoms, 75 k-points): 76 s on 4 vCPUs (Intel Xeon).", "Together these used 6.5 vCPU-minutes."]}}